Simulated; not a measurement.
{"formula": "Ba4Ir2O9", "space_group": "P-3m1", "property": "relaxed structure and formation energy", "method": {"name": "r²SCAN", "program": "our DFT code", "known_error": "On oxides and halides in our tests, it missed measured formation enthalpies by 0.07 eV per atom and volumes by 1% on average. Its competing phases and elements may have used any of our builds. Put on one zero, their energies agreed within 0.13 meV per atom in nine of ten, but about one magnetic run in fifty ended in another state."}, "notes": ["A learned potential took the relaxation's first steps, and DFT finished it. No distortion of lower symmetry was looked for, except any that an order of spins or orbitals brings, so the crystal may be unstable against one.", "The values with spin–orbit coupling rest on a further run, with no atom moved and the spins started along c. All the others leave it out. In our tests on six compounds, our DFT code and VASP differed by 0.01 eV per atom on average in the coupling's effect on the formation energy.", "The hull is built from a list of measured and predicted phases of these elements, in the same method. Most of those were relaxed by a learned potential and then loosely by DFT, which in a few left the potential's cell as it was.", "In our tests the cohesive energies of 22 transition metals missed by 0.4 eV per atom on average, and a compound carries its elements' errors in proportion.", "The states at the Fermi level are averaged over about 0.1 eV.", "A label such as Ba1 counts that element's sites, in the structure's order.", "The formation energy is relative to bcc Ba, fcc Ir and O₂ molecules.", "Our list of phases has no other structure of this formula, so none was compared.", "Without a U, r²SCAN can turn an insulating oxide or halide with moments into a metal.", "The magnetic orders were compared without spin–orbit coupling, which is strong on Ir, and can change which is lowest.", "r²SCAN can give a metal moments that are too large, or that the real one lacks, and can choose the wrong order."], "caution": "Some of these results are doubtful; see the notes after them.", "values": {"formation_energy_eV_per_atom": -2.077, "energy_above_hull_meV_per_atom": 24, "cohesive_energy_eV_per_atom": 5.27, "band_gap_eV": 0.0, "states_at_fermi_level_per_eV_per_atom": 0.17, "unenhanced_sommerfeld_coefficient_mJ_per_K2_per_mol_of_atoms": 0.4, "density_g_per_cm3": 7.5, "volume_Å3_per_atom": 15.91, "magnetic_order": "ferromagnetic", "kind_of_order_is_decided_in_this_method": false, "net_moment_μB_per_formula_unit": 4.0, "formation_energy_with_spin_orbit_eV_per_atom": -2.092, "band_gap_with_spin_orbit_eV": 0.0, "states_at_fermi_level_with_spin_orbit_per_eV_per_atom": 0.21, "dimensions_of_bonding": 3, "is_polar": false, "nearest_neighbours_Å": {"Ir–O": 1.9, "Ba–O": 2.53}, "neighbours": {"Ba1": "12 O (6 at 2.89 and 6 at 2.93 Å) [BaO₁₂ cuboctahedron]", "Ba2": "6 O at 2.53 Å [BaO₆ octahedron, angles 77 to 103°]", "Ba3": "9 O (3 at 2.78 and 6 at 2.93 Å)", "Ir": "6 O (3 at 1.90 and 3 at 2.06 Å) [IrO₆ octahedron]", "O1": "2 Ir at 2.06 Å (180° apart) and 4 Ba (2 at 2.78 and 2 at 2.93 Å)", "O2": "1 Ir at 1.90 Å and 4 Ba (1 at 2.53, 1 at 2.89 and 2 at 2.93 Å)"}, "shortest_distances_of_other_pairs_Å": {"Ba–Ir": 3.38, "Ba–Ba": 3.84}, "lowest_mixture_of_other_formulas": [{"formula": "Ba5Ir2O10", "space_group": "Cmc2_1", "share_of_atoms": 0.453, "formation_energy_eV_per_atom": -2.192, "structure_is_by_analogy": true}, {"formula": "Ba2IrO5", "space_group": "Pnma", "share_of_atoms": 0.32, "formation_energy_eV_per_atom": -2.066, "structure_is_from": "Alexandria"}, {"formula": "Ba4Ir3O10", "space_group": "Cmce", "share_of_atoms": 0.227, "formation_energy_eV_per_atom": -1.971, "structure_is_from": "the Materials Project"}], "energy_above_that_mixture_meV_per_atom": 24}, "structure": {"cell": {"a": 5.855, "c": 8.039}, "sites": [["Ba", "1a", 0, 0, 0], ["Ba", "1b", 0, 0, 0.5], ["Ba", "2d", "1/3", "2/3", 0.2745], ["Ir", "2d", "1/3", "2/3", 0.8539], ["O", "3e", 0.5, 0, 0], ["O", "6i", 0.1791, 0.8209, 0.7198]], "relaxed_in": "r²SCAN", "before_relaxation": {"source": "a calculated one, made by putting other elements into a structure from the Materials Project or the Crystallography Open Database and relaxing it with the learned potential PET-OMat", "space_group": "P-3m1", "cell": {"a": 5.927, "c": 8.166}, "sites": [["Ba", "1a", 0, 0, 0], ["Ba", "1b", 0, 0, 0.5], ["Ba", "2d", "1/3", "2/3", 0.2696], ["Ir", "2d", "1/3", "2/3", 0.8535], ["O", "3e", 0.5, 0, 0], ["O", "6i", 0.1788, 0.8212, 0.7202]]}}, "notes_on_the_results": {"notes": ["Through its 12 O, Ba1 shares faces with 8 Ba and 6 Ir, and corners with 6 Ba. Through its 6 O, Ba2 shares faces with 2 Ba, edges with 6 Ba, and corners with 6 Ir. Through its 9 O, Ba3 shares faces with 3 Ba and 4 Ir, edges with 3 Ba, and corners with 9 Ba. Through its 6 O, Ir shares faces with 7 Ba, and corners with 3 Ba and 3 Ir (Ir–O–Ir 180°).", "The magnetic order is undecided, since the lowest states are too close to rank with confidence.", "The Ir ions lie on a symmetry axis and, by a rough count from the net moment, may have their d level partly filled, and no run started from a Jahn–Teller distortion that alternates from ion to ion. So r²SCAN could have missed a gap that needs such a distortion, or an order of the orbitals or charges.", "Its electrons could fill whole bands, but these overlap the next by at least 0.88 eV.", "By the formula's charges, its Ir has four 5d electrons, and in an octahedron spin–orbit coupling usually leaves such an ion with no moment (J = 0). So the real crystal may well have no moments on Ir, and no order of them. In our tests K₂OsBr₆ and Ba₂YIrO₆ kept their moments even with the coupling, though both are really non-magnetic (Warzanowski et al., doi:10.1103/PhysRevB.108.125120, 2023; and Hammerath et al., arXiv:1707.06027, 2017)."]}, "run_times": {"relaxation_and_ground_state": ["The learned potential PET-MAD, first guess at the structure, which DFT may not use (15 atoms): 13 s on 4 vCPUs (Intel Xeon).", "Our DFT code, r²SCAN single point, 4 runs (15 atoms): from 10 s (48 k-points, spin-polarised) to 46 s (144 k-points, spin-polarised, light settings) on 4 vCPUs (AMD EPYC), summing to 87 s.", "Our DFT code, r²SCAN single point, 12 runs (spin-polarised): from 8 s (15 atoms, 192 k-points, light settings) to 97 s (60 atoms, 144 k-points) on 16 vCPUs (AMD EPYC), summing to 4.8 min.", "Our DFT code, r²SCAN relaxation, 2 runs (spin-polarised, 5 steps): 15 s (15 atoms, 240 k-points) and 2.1 min (60 atoms, 54 k-points) on 16 vCPUs.", "Our DFT code, r²SCAN single point with band energies, 2 runs (15 atoms, 576 k-points, spin-polarised): 17 s (bands at 7 k-points) and 30 s (bands at 117 k-points) on 16 vCPUs (AMD EPYC).", "Our DFT code, r²SCAN single point with density of states (15 atoms, 100 k-points, 800-point k-mesh for the density of states, spin-polarised): 15 s on 16 vCPUs (AMD EPYC).", "Our DFT code, r²SCAN+SOC single point with density of states (15 atoms, 100 k-points, 800-point k-mesh for the density of states): 1.9 min on 16 vCPUs (AMD EPYC).", "Together these used 2.8 vCPU-hours."]}}